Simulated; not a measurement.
{"material": "amorphous SiO₂/largely crystalline HfO₂ with an oxide layer of Na", "family": "dipole layers between amorphous silica and largely crystalline hafnia", "design": {"dopant": "Na", "codopant": null, "share": 50}, "added_cations_1e14_per_cm2": {"Na": 7.26}, "method": "Learned potentials made this structure. NEP89 quenched the two films, and PET-MAD relaxed them, and then, with every mass set to 25 u, melted the middle of the stack at 5000 K, held it at 3200 K for 4.5 ps, cooled it to 1400 K in 9 ps and then to 100 K, and relaxed it. r²SCAN at 500 eV (PAW, Γ point, dipole correction) then relaxed it for up to 12 steps, towards 0.12 eV/Å. Atoms tagged 0 stayed where the potentials put them, and those tagged 2 moved as one body. The undoped stacks' and crystalline oxides' values were calculated beforehand in the DFT code, with the same PAW files. A threshold shift is the vacuum step of a blank, which is the same stack with a layer of HfO₂, less this stack's.", "check_against_measurements": "This method missed its check: for six elements, differences between mean shifts were 0.32 V off, where 0.25 was allowed and predicting no change gives 0.44. That supports a large change's direction, and not its size. The other quantities are unchecked. No measured shift was compared for Na.", "limits": "There is no silicon channel, gate metal or fixed charge, and the layer was put at the interface by hand. The potentials have no explicit long-range electrostatics. PET-MAD's energies favour large dipoles more than r²SCAN's do, so it probably exaggerates differences between layers. The slab's free faces can set its gap. The melt's height is fixed by an assumed volume for each oxide, which the added thickness mostly repeats.", "note": "This is one small glass. Its step scatters from glass to glass by 0.6 to 1.2 V, depending on the layer, so only the mean of many is a prediction. A state's shares are as the DFT code divides it among the atoms, and another division would give other shares.", "zero_of_the_shifts": "The blank only adds HfO₂ to HfO₂, which should shift nothing, yet its vacuum step lies 0.26 ± 0.05 V from that of the stack with no layer, for an unknown cause. So the zero of these shifts is unsure by about that much, and those from the blank were mostly more negative than the measured ones.", "threshold_shift_of_all_cells_V": {"mean": -1.595, "standard_error": 0.097, "cells": 127, "mean_from_the_stack_with_no_layer": -1.33}, "r2SCAN": {"vacuum_step_hafnia_less_silica_eV": 2.486, "slab_gap_eV": 1.572, "highest_filled_state_shares": {"O": 0.92, "Si": 0.0, "Hf": 0.04, "Na": 0.04}, "lowest_empty_state_shares": {"O": 0.59, "Si": 0.39, "Hf": 0.0, "Na": 0.03}, "threshold_shift_V": -3.753, "largest_force_left_eV_per_angstrom": 0.084, "dopants": {"Na": {"effective_coordination_number": 3.76, "oxygen_bond_angstrom": 2.342, "share_of_its_oxygens_on_Si": 0.67, "share_of_its_oxygens_on_Hf": 0.46}}, "Si_O_Si_bridges": 45, "oxygens_on_one_Si": 6, "O_O_bonds": 0}, "structure_from_the_learned_potentials": {"cell_angstrom": [10.5, 10.5, 28.0], "elements": "O O Si O O O O O O Si Si O Si Si Si O O O Si O O O Si O O O Si Si O O Si O O O Si O Si O O Si O O O O O Si O Si O Si Si O O Si Si Si O O O O O Si O O O O Si Si O O O O Hf O O Hf Hf O O Hf O O O Hf O O O O O O O O O Hf O O O Hf Hf O O Hf O Hf O O Hf O Hf O Hf O O O Hf O Hf Hf O O O O O Hf Hf O Hf Hf Hf Hf O O O O O O Hf O O O O Hf O O Na O Na Na Na O O Na Na O Na Na", "tags": "011110111000001011111011111000010110111000100010011000110110111011010101211221211111222112112222112221111222212121111222221121121111112211222222111111111111", "positions_angstrom": [[4.499, 5.243, 8.035], [1.777, 2.495, 9.85], [5.218, 5.221, 14.233], [6.428, 7.536, 12.609], [5.266, 9.382, 14.408], [5.368, 9.921, 7.865], [6.677, 5.101, 13.407], [8.538, 0.612, 10.616], [8.805, 8.029, 10.093], [0.792, 3.009, 8.686], [7.914, 2.068, 6.411], [8.447, 5.785, 8.545], [2.76, 0.124, 5.671], [0.438, 2.083, 5.901], [8.807, 6.368, 9.999], [2.792, 8.955, 5.258], [0.775, 8.987, 9.933], [5.227, 7.044, 9.942], [10.385, 7.987, 10.734], [7.874, 5.813, 11.184], [0.028, 8.277, 12.376], [0.823, 3.657, 5.516], [4.968, 8.519, 10.652], [6.036, 1.516, 9.771], [6.652, 0.926, 12.585], [7.757, 3.006, 11.13], [1.508, 2.194, 11.51], [3.788, 9.513, 8.058], [1.086, 4.467, 7.967], [6.609, 2.054, 5.406], [2.963, 7.455, 6.088], [3.634, 5.024, 10.553], [4.731, 3.863, 5.781], [5.367, 4.094, 15.313], [4.867, 5.465, 9.594], [4.02, 1.155, 5.252], [3.701, 4.079, 11.877], [8.255, 9.394, 12.575], [6.307, 9.462, 10.703], [8.201, 5.135, 7.088], [9.337, 1.757, 5.658], [6.716, 5.608, 6.519], [10.37, 2.226, 11.772], [8.079, 3.522, 7.115], [2.84, 0.066, 7.29], [6.01, 0.874, 8.281], [6.021, 4.328, 9.824], [5.057, 2.26, 5.939], [9.622, 5.495, 6.317], [9.098, 2.173, 10.734], [6.189, 2.917, 10.644], [3.342, 8.028, 7.565], [1.396, 0.926, 5.211], [5.08, 5.308, 6.506], [5.181, 8.079, 13.543], [7.453, 6.302, 12.674], [7.493, 1.018, 7.602], [4.225, 8.407, 12.133], [4.032, 4.915, 13.174], [1.676, 6.366, 6.105], [2.243, 3.456, 12.198], [9.243, 8.452, 13.45], [9.774, 2.815, 9.369], [4.261, 6.503, 5.708], [3.81, 9.356, 9.709], [8.741, 6.859, 13.503], [0.707, 5.04, 6.455], [7.362, 10.38, 11.645], [0.707, 1.94, 7.483], [2.206, 0.838, 11.882], [5.08, 1.998, 7.552], [4.899, 2.947, 11.672], [9.05, 4.711, 21.25], [0.47, 2.511, 17.119], [5.573, 10.185, 19.053], [3.799, 2.125, 22.356], [7.299, 2.126, 22.358], [5.536, 4.986, 19.084], [5.548, 6.074, 22.731], [2.056, 8.956, 17.537], [2.026, 10.205, 19.125], [3.724, 2.552, 17.108], [9.067, 7.529, 18.777], [9.089, 8.954, 17.295], [0.295, 8.848, 20.974], [9.052, 3.269, 22.78], [3.798, 8.847, 20.971], [3.762, 7.819, 17.105], [9.236, 3.541, 15.3], [3.803, 6.126, 20.772], [7.183, 2.512, 16.976], [0.367, 7.783, 17.035], [7.293, 8.846, 20.973], [9.043, 9.96, 21.257], [7.297, 6.127, 20.772], [9.044, 0.826, 22.73], [2.037, 7.507, 18.952], [0.279, 6.362, 18.626], [5.546, 9.964, 21.26], [7.303, 3.597, 20.964], [2.048, 3.267, 22.774], [0.298, 1.122, 18.629], [3.694, 5.036, 17.216], [5.502, 3.752, 17.392], [5.562, 7.512, 18.852], [0.299, 6.128, 20.771], [5.551, 4.714, 21.249], [5.548, 0.829, 22.737], [0.296, 7.37, 22.36], [9.03, 2.204, 18.721], [3.797, 7.372, 22.36], [4.89, 6.795, 14.51], [9.043, 8.515, 22.785], [2.017, 4.99, 19.174], [9.008, 3.694, 17.229], [0.383, 5.026, 17.12], [7.333, 6.384, 18.602], [0.297, 2.124, 22.354], [2.047, 6.072, 22.727], [3.801, 3.596, 20.962], [2.047, 0.825, 22.727], [0.295, 0.877, 20.771], [7.291, 10.292, 17.002], [7.283, 1.129, 18.544], [7.294, 7.371, 22.361], [7.289, 7.823, 17.022], [2.067, 3.707, 17.619], [2.047, 9.959, 21.255], [5.522, 8.95, 17.414], [3.8, 6.402, 18.646], [3.76, 10.267, 17.142], [5.541, 2.231, 18.856], [2.068, 2.237, 19.034], [9.364, 9.052, 14.905], [3.805, 0.877, 20.773], [2.047, 8.514, 22.783], [3.806, 1.14, 18.622], [9.083, 5.012, 19.09], [7.294, 0.877, 20.774], [0.299, 3.597, 20.96], [5.544, 8.518, 22.789], [2.051, 4.711, 21.249], [9.047, 6.074, 22.729], [5.55, 3.271, 22.775], [4.452, 0.829, 13.204], [0.359, 10.303, 17.069], [7.241, 10.341, 14.73], [7.288, 3.095, 14.491], [1.945, 0.233, 9.65], [7.318, 5.016, 17.162], [9.052, 10.179, 19.012], [10.107, 5.625, 15.07], [10.449, 1.571, 15.229], [10.4, 6.328, 10.448], [9.161, 9.864, 8.8], [2.098, 9.183, 12.103]]}, "structure_after_r2SCAN": {"cell_angstrom": [10.5, 10.5, 28.0], "elements": "O O Si O O O O O O Si Si O Si Si Si O O O Si O O O Si O O O Si Si O O Si O O O Si O Si O O Si O O O O O Si O Si O Si Si O O Si Si Si O O O O O Si O O O O Si Si O O O O Hf O O Hf Hf O O Hf O O O Hf O O O O O O O O O Hf O O O Hf Hf O O Hf O Hf O O Hf O Hf O Hf O O O Hf O Hf Hf O O O O O Hf Hf O Hf Hf Hf Hf O O O O O O Hf O O O O Hf O O Na O Na Na Na O O Na Na O Na Na", "tags": "011110111000001011111011111000010110111000100010011000110110111011010101211221211111222112112222112221111222212121111222221121121111112211222222111111111111", "positions_angstrom": [[4.499, 5.243, 8.035], [1.705, 2.484, 9.914], [5.53, 5.132, 13.93], [6.687, 7.556, 12.354], [5.86, 9.227, 14.428], [5.368, 9.921, 7.865], [6.997, 5.138, 13.117], [8.56, 0.742, 10.455], [8.967, 8.168, 9.823], [0.792, 3.009, 8.686], [7.914, 2.068, 6.411], [8.447, 5.785, 8.545], [2.76, 0.124, 5.671], [0.438, 2.083, 5.901], [9.056, 6.517, 9.821], [2.792, 8.955, 5.258], [0.83, 9.271, 9.356], [5.217, 7.082, 9.936], [10.62, 8.233, 10.281], [8.303, 5.867, 11.059], [0.291, 8.502, 11.911], [0.823, 3.657, 5.516], [5.041, 8.565, 10.658], [6.028, 1.561, 9.739], [6.77, 0.989, 12.488], [7.7, 3.09, 11.072], [1.36, 2.344, 11.607], [3.788, 9.513, 8.058], [1.086, 4.467, 7.967], [6.609, 2.054, 5.406], [2.963, 7.455, 6.088], [3.553, 5.043, 10.445], [4.731, 3.863, 5.781], [5.697, 3.768, 14.7], [4.842, 5.518, 9.591], [4.02, 1.155, 5.252], [3.679, 4.128, 11.789], [8.416, 9.468, 12.304], [6.364, 9.531, 10.578], [8.201, 5.135, 7.088], [9.337, 1.757, 5.658], [6.716, 5.608, 6.519], [10.235, 2.499, 11.74], [8.079, 3.522, 7.115], [2.84, 0.066, 7.29], [6.01, 0.874, 8.281], [6.008, 4.411, 9.849], [5.057, 2.26, 5.939], [9.622, 5.495, 6.317], [9.047, 2.309, 10.649], [6.136, 2.961, 10.615], [3.342, 8.028, 7.565], [1.396, 0.926, 5.211], [5.08, 5.308, 6.506], [5.556, 8.03, 13.452], [7.781, 6.382, 12.49], [7.493, 1.018, 7.602], [4.436, 8.471, 12.204], [4.229, 5.062, 12.941], [1.676, 6.366, 6.105], [2.203, 3.601, 12.194], [9.558, 8.607, 13.048], [9.746, 2.911, 9.286], [4.261, 6.503, 5.708], [3.854, 9.35, 9.716], [9.073, 7.028, 13.251], [0.707, 5.04, 6.455], [7.428, 10.463, 11.491], [0.707, 1.94, 7.483], [1.842, 0.96, 12.174], [5.08, 1.998, 7.552], [4.796, 2.939, 11.549], [9.527, 4.623, 20.593], [0.945, 2.411, 16.456], [5.99, 10.106, 18.363], [4.276, 2.036, 21.698], [7.776, 2.037, 21.7], [6.015, 4.905, 18.436], [6.025, 5.985, 22.073], [2.512, 8.863, 16.938], [2.537, 10.145, 18.483], [4.2, 2.426, 16.444], [9.554, 7.437, 18.157], [9.569, 8.875, 16.722], [0.772, 8.76, 20.317], [9.528, 3.181, 22.122], [4.275, 8.759, 20.314], [4.199, 7.764, 16.496], [9.712, 3.461, 14.642], [4.28, 6.037, 20.115], [7.62, 2.343, 16.281], [0.845, 7.683, 16.355], [7.77, 8.758, 20.315], [9.52, 9.872, 20.6], [7.774, 6.039, 20.115], [9.521, 0.737, 22.073], [2.49, 7.421, 18.33], [0.756, 6.264, 17.978], [6.023, 9.875, 20.603], [7.78, 3.509, 20.307], [2.525, 3.178, 22.116], [0.78, 1.052, 18.001], [4.198, 4.947, 16.543], [5.998, 3.634, 16.813], [6.054, 7.401, 18.148], [0.776, 6.039, 20.113], [6.028, 4.625, 20.592], [6.024, 0.74, 22.079], [0.772, 7.282, 21.703], [9.494, 2.12, 18.048], [4.274, 7.283, 21.703], [5.331, 6.695, 14.348], [9.52, 8.427, 22.127], [2.502, 4.912, 18.496], [9.502, 3.593, 16.573], [0.865, 4.924, 16.459], [7.815, 6.277, 17.937], [0.774, 2.036, 21.697], [2.523, 5.983, 22.069], [4.278, 3.507, 20.305], [2.524, 0.736, 22.07], [0.772, 0.788, 20.114], [7.801, 10.16, 16.464], [7.753, 1.036, 17.944], [7.77, 7.283, 21.704], [7.814, 7.699, 16.35], [2.54, 3.615, 16.96], [2.523, 9.87, 20.598], [6.025, 8.842, 16.722], [4.274, 6.317, 18.002], [4.167, 10.241, 16.408], [6.008, 2.153, 18.236], [2.547, 2.175, 18.38], [9.927, 9.307, 14.405], [4.282, 0.788, 20.116], [2.524, 8.426, 22.126], [4.264, 1.028, 17.995], [9.554, 4.914, 18.388], [7.771, 0.789, 20.116], [0.776, 3.508, 20.303], [6.021, 8.43, 22.132], [2.528, 4.622, 20.592], [9.524, 5.985, 22.071], [6.026, 3.183, 22.118], [4.906, 1.212, 14.628], [0.865, 10.216, 16.467], [7.742, 10.604, 14.38], [7.73, 3.07, 13.87], [2.187, 0.232, 10.121], [7.752, 4.885, 16.48], [9.556, 10.111, 18.393], [10.648, 5.53, 14.439], [10.87, 1.306, 14.636], [10.695, 6.576, 10.014], [9.35, 10.158, 8.587], [2.223, 9.408, 13.008]]}, "run_times": ["melt and quench of 2 cells with the learned potential PET-MAD, 64 runs (156 atoms): 2,113 to 5,849 s each on 4 vCPUs (AMD EPYC, Intel Xeon).", "r²SCAN relaxation, 127 runs (156 atoms): 108 to 734 s each on 16 vCPUs (AMD EPYC, Intel Xeon).", "HSE06 single point, 4 runs (156 atoms): 373 to 751 s each on 16 vCPUs (AMD EPYC, Intel Xeon)."]}